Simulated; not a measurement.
{"reaction": "TiCl3(NHMe) → TiCl3 + NHMe", "what": "Loss of NHMe from trichloro(methylamido)titanium as a radical, in the gas", "ligands": {"NHMe": "methylamido"}, "about": "Each species is calculated as one uncharged molecule in vacuum, in its lowest form found, whatever its form in a real solid, liquid or vapour. Molecules are chosen to fill series, and some have never been made.", "series": ["Loss of NHMe from MCl3(NHMe) as a radical, in the gas", "Loss of X from TiCl3X as a radical, in the gas", "Loss of NHMe from Ti(NHMe)Z3 as a radical, in the gas"], "method": {"program": "The DFT code, in Gaussian basis sets, with all electrons and scalar relativity (X2C).", "structures": "Shapes, conformers and spins were searched with the learned potential OrbMol-v2. The lowest few of each spin were then relaxed in PBE0-D3(BJ), which also gave the harmonic vibrations. That used x2c-TZVPPall on C and H, and the energies' basis on other atoms.", "energies": "Single points on those structures, each with a search for lower electronic states, in x2c-TZVPPall (quadruple zeta from K on) with added diffuse functions, and with no counterpoise correction. Open shells are unrestricted, and so is a singlet where that lowers it. Each species has the spin that is lowest in ωB97M-V, which is the main method. ωB97M(2) is a double hybrid. Its second-order term can fail badly for a partly filled d shell, above all in the first row.", "CCSD(T)": "On restricted Hartree–Fock orbitals, in x2c-TZVPPall, plus MP2's change on going to x2c-QZVPPall with added diffuse functions. Hf to Hg instead have cc-pwCVTZ-PP and cc-pwCVQZ-PP, with core potentials. The valence is correlated, with any shells just under it, and the rest is frozen. It isn't extrapolated to a complete basis.", "thermal_terms": "An ideal gas at 1 bar, of rigid rotors with PBE0-D3(BJ)'s unscaled harmonic vibrations. The entropy of modes under about 100 cm⁻¹ is damped by Grimme's formula. Only one conformer counts, so entropies and free energies of floppy molecules are rough. All the methods share these terms, and the spin–orbit shift.", "charges_and_bond_orders": "Intrinsic charges and spin populations come from the DFT code's own form of intrinsic atomic orbitals, and bond orders are Wiberg–Mayer indices in similar orbitals.", "spin_orbit_coupling": "Only degenerate radicals' first-order lowering is counted, from their PBE0 orbitals, or for a free atom from the DFT code's built-in PBE atom."}, "check_against_measurements": "This reaction counts as unchecked, as the check had too few cases like it. On 30 measured transition metals' bond enthalpies (nearly all to F, Cl or methyl, and none of them to Zr or Hf), ωB97M-V is off by a mean of 18 kJ/mol (4.8%), and passes the marks that were set beforehand.", "check_of_the_search": "Of 139 random reactions that were searched again, with 2.5 times the effort and other random starts, 0 of 263 species and 2 of 32 saddles came out over 4 kJ/mol lower. The largest fall in a barrier was 41 kJ/mol (13%). The reaction enthalpies moved by a mean of 0.1 kJ/mol (0.04%). That leaves out 1 whose repeat hadn't ended.", "doubts": ["Some of these results are doubtful; see the notes after them."], "products_less_reactants": {"enthalpy_at_298_K_kJ_per_mol": {"ωB97M-V": 295.5, "PBE0-D3(BJ)": 303.8, "r²SCAN-D4": 323.9, "ωB97M(2)": 325.2, "CCSD(T)": 328.8}, "agreement": "The 5 values agree on its sign. They span 33 kJ/mol, or 11% of ωB97M-V's.", "its_parts_kJ_per_mol": {"ωB97M-V electronic energy": 307.2, "spin–orbit shift": 0.0, "PBE0-D3(BJ) zero-point energy": -13.5, "heating to 298 K": 1.8}, "PBE0-D3(BJ)_entropy_at_298_K_J_per_mol_K": 168, "ωB97M-V_Gibbs_energy_at_1_bar_kJ_per_mol": {"298 K": 245, "500 K": 211, "700 K": 177}, "D3(BJ)_dispersion's_part_of_PBE0's_value_kJ_per_mol": 13.0}, "the_broken_bond_in_PBE0-D3(BJ)": {"ligand": "NHMe", "distances_Å": {"Ti–N": 1.829}, "bond_order": 1.22, "relaxed_force_constant_N_per_m": 395, "ligand's_intrinsic_charge_e": -0.13, "ligand's_Bader_charge_e": -0.35, "electronic_energy_to_part_the_unrelaxed_fragments_kJ_per_mol": 342, "their_relaxation_afterwards_kJ_per_mol": {"the rest": -21, "the ligand": -5}}, "ceilings_on_the_rate": {"method": "A rough ceiling, as no path was searched: the equilibrium constant, times the rate at which the two products would rejoin if every collision of hard spheres 5 Å across did so, and at most kT/h. A barrier to rejoining, a change of spin or the need to line up makes the real rate lower, perhaps by powers of ten. It's the forward rate alone, in the high-pressure limit, so a small molecule at a reactor's pressure can be far slower, and a surface far faster. The rates aren't checked against measurements, and an error of 10 kJ/mol changes one 8-fold at 300 °C. The methods share their entropies, whose error can be tenfold too, and isn't in the spread.", "200 °C": {"log10_of_the_rate_per_s": {"ωB97M-V": -13.9, "PBE0-D3(BJ)": -14.8, "r²SCAN-D4": -17.0, "ωB97M(2)": -17.2, "CCSD(T)": -17.6}, "spread_across_methods_in_powers_of_ten": 3.7, "in_ωB97M-V": {"set_by": "the products' parting", "ΔH_kJ_per_mol": 294, "log10_of_the_prefactor_of_exp(−ΔH/RT)_per_s": 18.6}}, "300 °C": {"log10_of_the_rate_per_s": {"ωB97M-V": -8.2, "PBE0-D3(BJ)": -9.0, "r²SCAN-D4": -10.8, "ωB97M(2)": -10.9, "CCSD(T)": -11.2}, "spread_across_methods_in_powers_of_ten": 3.0, "in_ωB97M-V": {"set_by": "the products' parting", "ΔH_kJ_per_mol": 293, "log10_of_the_prefactor_of_exp(−ΔH/RT)_per_s": 18.5}}, "400 °C": {"log10_of_the_rate_per_s": {"ωB97M-V": -4.3, "PBE0-D3(BJ)": -4.9, "r²SCAN-D4": -6.5, "ωB97M(2)": -6.6, "CCSD(T)": -6.8}, "spread_across_methods_in_powers_of_ten": 2.6, "in_ωB97M-V": {"set_by": "the products' parting", "ΔH_kJ_per_mol": 291, "log10_of_the_prefactor_of_exp(−ΔH/RT)_per_s": 18.4}}}, "species": [{"species": "TiCl3(NHMe)", "name": "trichloro(methylamido)titanium", "formula": "CH4Cl3NTi", "spin": "singlet", "starts_relaxed": {"by the learned potential": 16, "by DFT, until clearly higher": 1}, "in_PBE0-D3(BJ)": {"bonds_to_the_centre": [{"ligand": "Cl", "count": 1, "distances_Å": {"Ti–Cl": 2.185}, "bond_order": 1.02, "relaxed_force_constant_N_per_m": 248, "ligand's_intrinsic_charge_e": -0.35}, {"ligand": "Cl", "count": 2, "distances_Å": {"Ti–Cl": 2.197}, "bond_order": 0.96, "relaxed_force_constant_N_per_m": 239, "ligand's_intrinsic_charge_e": -0.38}, {"ligand": "NHMe", "count": 1, "distances_Å": {"Ti–N": 1.829}, "bond_order": 1.22, "relaxed_force_constant_N_per_m": 395, "ligand's_intrinsic_charge_e": -0.13}], "angles_degrees": {"Cl–Ti–Cl": [109, 113], "Cl–Ti–N": [107]}, "centre's_charge_e": {"intrinsic": 1.24, "Bader": 2.08}, "dipole_moment_D": 3.56, "highest_filled_level_eV": -8.0, "orbital_gap_eV": 5.03, "zero_point_energy_kJ_per_mol": 151.9, "entropy_at_298_K_J_per_mol_K": 410, "strongest_harmonic_infrared_bands_[cm⁻¹,km/mol]": [[504, 357], [674, 98], [1118, 82], [3029, 33], [3574, 67]], "atoms_Å": "Ti 0.000 0.000 0.000; Cl -0.583 1.862 -0.982; Cl 0.717 0.294 2.056; Cl 1.503 -1.144 -1.122; C -1.584 -2.360 0.664; N -1.506 -1.032 0.096; H -0.599 -2.674 1.015; H -1.918 -3.089 -0.079; H -2.265 -2.385 1.519; H -2.386 -0.681 -0.262"}}, {"species": "TiCl3", "name": "titanium trichloride", "formula": "Cl3Ti", "spin": "doublet", "⟨S²⟩_in_ωB97M-V": 0.753, "starts_relaxed": {"by the learned potential": 16, "by DFT, until clearly higher": 5}, "in_PBE0-D3(BJ)": {"bonds_to_the_centre": [{"ligand": "Cl", "count": 3, "distances_Å": {"Ti–Cl": 2.19}, "bond_order": 0.99, "relaxed_force_constant_N_per_m": 248, "ligand's_intrinsic_charge_e": -0.4}], "angles_degrees": {"Cl–Ti–Cl": [120]}, "centre's_charge_e": {"intrinsic": 1.18, "Bader": 1.81}, "centre's_intrinsic_spin_population": 1.08, "dipole_moment_D": 0.0, "highest_filled_level_eV": -7.67, "orbital_gap_eV": 4.49, "zero_point_energy_kJ_per_mol": 9.9, "entropy_at_298_K_J_per_mol_K": 333, "strongest_harmonic_infrared_bands_[cm⁻¹,km/mol]": [[503, 340]], "atoms_Å": "Ti 0.000 0.000 0.000; Cl 0.498 -2.129 0.122; Cl -1.982 0.623 -0.694; Cl 1.484 1.506 0.572"}}, {"species": "NHMe", "name": "methylaminyl radical", "formula": "CH4N", "smiles": "C[NH]", "spin": "doublet", "⟨S²⟩_in_ωB97M-V": 0.754}], "notes_on_the_results": {"doubts": ["ωB97M-V's reaction energy is 33 kJ/mol below CCSD(T)'s 340 (both electronic), so the main value is unsure."]}, "run_times": ["search over shapes, conformers and spins, with the learned potential OrbMol-v2, 3 runs (4 to 10 atoms): 15 to 34 s each on 4 vCPUs (AMD EPYC).", "PBE0-D3(BJ) relaxations and vibrations, in the DFT code, 3 runs (4 to 10 atoms): 23 to 280 s each on 4 vCPUs (AMD EPYC).", "single points in four functionals, with PBE0's charges and bond orders, in the DFT code, 3 runs (4 to 10 atoms): 20 to 99 s each on 4 vCPUs (AMD EPYC).", "CCSD(T) in a triple-zeta basis, and MP2 in a quadruple-zeta one, in the DFT code (10 atoms): 81 s on 16 vCPUs (AMD EPYC).", "CCSD(T) in a triple-zeta basis, and MP2 in a quadruple-zeta one, in the DFT code (4 atoms): 104 s on 8 vCPUs (AMD EPYC).", "CCSD(T) in a triple-zeta basis, and MP2 in a quadruple-zeta one, in the DFT code (6 atoms): 11 s on 4 vCPUs (AMD EPYC).", "PBE0-D3(BJ) single points of the two unrelaxed fragments, in the DFT code (4 atoms): 18 s on 4 vCPUs (AMD EPYC)."]}